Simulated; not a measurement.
{"formula": "Cr2(NH3)6(NH2)3I3", "space_group": "P6_3/mmc", "property": "electric field gradients and quadrupole couplings", "method": {"name": "r²SCAN+rVV10", "program": "dft", "known_error": "In our tests on 74 crystals, none a known magnet or with a U, 83 quadrupole couplings lay typically 10% from the measured ones, but small ones can be far off, and in four salts with nearly degenerate d orbitals Fe's Mössbauer splittings were mostly 1.6 to 3 times too large."}, "notes": ["The gradients are for atoms at rest. Vzz is the tensor's principal value of largest size. A coupling is the size of eQVzz/h, for the isotope's tabulated quadrupole moment Q (Stone, IAEA, INDC(NDS)-0833, 2021). A site's number counts its element's sites in the structure's order.", "Spin–orbit coupling is left out, which can move the gradients at and beside I. In our tests it moved some heavy elements' by next to nothing, and Bi's in Bi₂Se₃ by over half.", "The gradients are those of the magnetic state, whose order, uneven filling of the orbitals or slight distortion can give a site a gradient or an asymmetry that the structure's symmetry forbids. Where it makes a site's atoms differ, the largest is given. An NQR line leaves out the hyperfine field of that order, which would split it.", "Our tests had no ²H, and no ¹⁴N in a molecule. Where water or a CH₃, NH₃ or NH₄ group turns, a measured coupling is an average, and can be far smaller.", "The remaining notes are on the crystal's structure and ground state.", "Without a U, the gap in r²SCAN+rVV10 of a compound with moments on an open d shell can be several times too narrow.", "r²SCAN+rVV10 can choose the wrong magnetic order, or give one to a crystal that really has none."], "values": {"sites": {"Cr": {"Vzz_1e21_V_per_m2": -1.41, "asymmetry": 0.0, "isotope": "53Cr", "quadrupole_coupling_size_MHz": 5.12, "highest_NQR_line_MHz": 2.56}, "N1": {"Vzz_1e21_V_per_m2": -4.98, "asymmetry": 0.74, "isotope": "14N", "quadrupole_coupling_size_MHz": 2.46, "highest_NQR_line_MHz": 2.3}, "N2": {"Vzz_1e21_V_per_m2": -5.46, "asymmetry": 0.02, "isotope": "14N", "quadrupole_coupling_size_MHz": 2.7, "highest_NQR_line_MHz": 2.04}, "H1": {"Vzz_1e21_V_per_m2": 3.6, "asymmetry": 0.08, "isotope": "2H", "quadrupole_coupling_size_MHz": 0.249, "highest_NQR_line_MHz": 0.191}, "H2": {"Vzz_1e21_V_per_m2": 3.32, "asymmetry": 0.08, "isotope": "2H", "quadrupole_coupling_size_MHz": 0.229, "highest_NQR_line_MHz": 0.177}, "H3": {"Vzz_1e21_V_per_m2": 3.47, "asymmetry": 0.07, "isotope": "2H", "quadrupole_coupling_size_MHz": 0.24, "highest_NQR_line_MHz": 0.184}, "I1": {"Vzz_1e21_V_per_m2": 0.45, "asymmetry": 0.0, "Vzz_axis": "along c", "isotope": "127I", "quadrupole_coupling_size_MHz": 7.49, "highest_NQR_line_MHz": 2.25}, "I2": {"Vzz_1e21_V_per_m2": -2.33, "asymmetry": 0.0, "Vzz_axis": "along c", "isotope": "127I", "quadrupole_coupling_size_MHz": 38.8, "highest_NQR_line_MHz": 11.7}}}, "structure": {"cell": {"a": 7.588, "c": 17.328}, "sites": [["Cr", "4f", "1/3", "2/3", 0.1743], ["N", "6h", 0.4501, 0.9002, 0.25], ["N", "12k", 0.2042, 0.4084, 0.1015], ["H", "12j", 0.0083, 0.3959, 0.25], ["H", "12k", 0.2227, 0.4454, 0.0442], ["H", "24l", 0.0521, 0.3214, 0.1119], ["I", "2b", 0, 0, 0.25], ["I", "4f", "1/3", "2/3", 0.5932]], "relaxed_in": "r²SCAN+rVV10", "starting_structure": "a calculated one from the Materials Project"}, "ground_state": {"method": "r²SCAN+rVV10", "program": "dft", "energy_above_hull_meV_per_atom": 0, "magnetic_order": "antiferromagnetic"}, "notes_on_the_results": {"notes": ["By Löwdin's projections, I1's p orbital along the axis of Vzz holds 1.93 electrons, and the two across it 1.90 each on average; I2's p orbital along the axis of Vzz holds 1.89 electrons, and the two across it 1.89 each on average. These counts move charge from anions to cations, so they compare only between sites with like neighbours, and to about 0.03 electron. In our tests an imbalance of under 0.2 electron followed the gradient poorly."]}, "run_times": {"this_property": ["r²SCAN+rVV10 single point with electric field gradients (76 atoms, 75 k-points, spin-polarised): 1.7 min on 16 vCPUs (Intel Xeon).", "r²SCAN+rVV10 single point (76 atoms, 75 k-points, spin-polarised): 1.9 min on 16 vCPUs (Intel Xeon).", "Together these used 58 vCPU-minutes."]}}